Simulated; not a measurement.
{"property": "adsorption energy", "adsorbate": "GaMe3", "adsorbate_name": "trimethylgallium", "adsorbate_formula": "C3H9Ga", "surface": "bare tetragonal SrTiO₃(001), SrO-ended", "series": ["Adsorption of the compounds MMe3 on bare tetragonal SrTiO₃(001), SrO-ended, changing the central atom M", "Adsorption of GaMe3 on bare TiO₂ and SrTiO₃, changing the form and face"], "definition": "The energy of the slab with one adsorbate, less those of the relaxed clean slab and the free adsorbate, so that a negative one means binding. It has no zero-point, thermal or spin–orbit term.", "method": "Plane-wave PAW DFT, with a dipole correction and Gaussian smearing of 0.01 eV, extrapolated to none. r²SCAN+rVV10 relaxed the slabs at a cutoff of 570 eV with a shifted 2×2 mesh. rev-vdW-DF2, RPBE-D3, HSE06-D3 and ωB97M-V are self-consistent single points on those structures, at 510 eV (570 for ωB97M-V). D3 is the dftd3 library's, with zero damping for RPBE and Becke–Johnson damping for HSE06. The free adsorbate is in a box, at Γ, relaxed from a conformer that the learned potential OrbMol chose. The DFT code's cutoffs are the middle of a smooth edge, and its single points have its search for lower electronic states. The slab's runs have no spin, and that with the adsorbate was tested for a magnetic state.", "slab": "The slab was cut from the bulk crystal, with 5 planes, of which the lowest 2 are held. Its back is bare and relaxed. Its cell has 24 Sr, 56 O and 16 Ti, and one adsorbate on one side, which is 0.83 per nm².", "search": "The learned potential PET-MAD with D3 and another learned potential proposed poses from 240 starts and 48 further moves. DFT took a few steps in 8 trials, and went on to relax 4. The search was for the whole molecule, and didn't look for its reactions, whose products may lie much lower. Starts were put in contact, so a barrier may lie between the gas and a structure here.", "known_errors": "Against 25 measured energies of small molecules on bare MgO, TiO₂ and ZnO, r²SCAN+rVV10 passed our check. It missed them by 0.12 eV on average (20% of their mean), always binding too strongly, and changes between like cases by 0.08 eV (23%). The other methods' errors in the energies were 9% in rev-vdW-DF2, 17% in RPBE-D3, 24% in HSE06-D3 and 19% in ωB97M-V. None of those adsorbates had Ga, so this case counts as unchecked. In 76 adsorptions of molecules on silicon and, less often, its oxide and nitride, mostly weak ones, the mean differences from our values corrected to CCSD(T) were 8% (0.05 eV) for r²SCAN+rVV10, 10% for rev-vdW-DF2, 12% for ωB97M-V, 15% for RPBE-D3 and 17% for HSE06-D3. In 70 random cases, two searches that were at least as thorough as this one differed by over 0.05 eV in five (by up to 1.2 eV, or about 50%), and in a sixth only one of them found a minimum with the molecule whole. So a lower structure is missed in a few per cent or more. In 25 cases, 1.3 to 2 times the area moved the energy by 0.02 eV on average (1%), and 0.19 at most. In 27 cases on nine crystalline faces, a slab half as thick again moved it by 0.01 eV on average (1%) and 0.08 at most, but on rutile TiO₂(110) the thickness moved it by up to 0.3 eV (12%).", "notes": ["This slab is the plain cut of the crystal's low-temperature form, and leaves out any reconstruction of the real face."], "adsorption_energy_eV": {"r²SCAN+rVV10": -2.35, "rev-vdW-DF2": -1.97, "RPBE-D3": -2.09, "HSE06-D3": -2.54, "ωB97M-V": -2.35}, "agreement": "The 5 functionals agree on the sign. They span 0.57 eV, or 24% of r²SCAN+rVV10's value.", "log10_of_the_desorption_rate_per_s": {"about": "Only an estimate, which takes the binding energy for the barrier. Its prefactor of 1e16 per second is assumed, and could be off by two or three powers of ten. Each 0.1 eV of error in the energy is about another, and r²SCAN+rVV10 mostly binds too strongly, so the true rate is probably higher, and may lie outside the range. A reaction may come first.", "150 °C": {"r²SCAN+rVV10": -12, "range_over_the_functionals": [-14, -7]}, "300 °C": {"r²SCAN+rVV10": -5, "range_over_the_functionals": [-6, -1]}}, "in_r²SCAN+rVV10": {"geometry": {"about": "A bond here is a distance within 0.4 Å of the sum of two covalent radii, or 0.3 Å with H.", "binding": "Its Ga is bonded to 1 O of the surface; 3 of its C are each bonded to 1 Sr of the surface.", "bonds_to_the_surface": {"adsorbate Ga (which had bonds to 3 C) to surface O (which had bonds to 4 Sr and 1 Ti)": {"ang": [1.9], "bond_index_ICOBI": [0.69]}, "adsorbate C (which had bonds to 1 Ga and 3 H) to surface Sr (which had bonds to 8 O)": {"ang": [2.89, 3.06, 3.06], "bond_index_ICOBI": [0.03, 0.02, 0.02]}}, "height_of_its_lowest_Ga_over_the_outermost_O_and_Sr_ang": 2.09, "its_most_changed_bonds_free_and_adsorbed_ang": {"Ga–C": [[1.96, 2.024], [1.96, 2.02], [1.96, 2.02]], "C–H": [[1.09, 1.1], [1.09, 1.098], [1.09, 1.098], [1.093, 1.1]]}, "angles_free_and_adsorbed_deg": {"at its bonded Ga": [[119.9, 120.0, 120.1], [109.3, 109.4, 114.9]]}, "largest_move_in_the_slab_but_for_H_ang": {"O": 0.13}, "shortest_distance_to_its_periodic_images_ang": 5.91}, "parts_of_the_energy_eV": {"straining_the_slab": 0.23, "straining_the_adsorbate": 0.66, "between_its_periodic_images_without_the_slab": 0.0, "joining_the_two_in_those_shapes": -3.25}, "rVV10's_term_within_the_whole_eV": -0.39, "bader_charges_e": {"net_on_the_adsorbate's_atoms": -0.18, "at_its_closest_bonds_before_and_after": {"adsorbate Ga (which had bonds to 3 C)": [1.31, 1.43], "surface O (which had bonds to 4 Sr and 1 Ti)": [-1.39, -1.43], "adsorbate C (which had bonds to 1 Ga and 3 H)": [-0.41, -0.44], "surface Sr (which had bonds to 8 O)": [1.61, 1.61]}}, "dipole_of_the_free_adsorbate_debye": 0.0, "shift_of_the_vacuum_level_on_adsorption_eV": 0.78, "other_relaxed_structures": [{"binding": "Its Ga is bonded to 1 O of the surface; 2 of its C are each bonded to 1 Sr of the surface.", "closest_bonds": ["adsorbate Ga (which had bonds to 3 C) to surface O (which had bonds to 4 Sr and 1 Ti), 1.91 Å", "adsorbate C (which had bonds to 1 Ga and 3 H) to surface Sr (which had bonds to 8 O), 2.92 Å"], "energy_from_the_same_zero_eV": -2.32}], "structure": {"about": "In Å, from the slab's nearest atom, with z along the outward normal.", "cell_ang": [[11.005, 0.0, 0.0], [0.0, 11.005, 0.0], [0.0, 0.0, 29.0]], "adsorbate": ["Ga -0.07 0.00 1.90", "C 0.85 1.70 2.50", "H 1.20 1.55 3.53", "H 0.15 2.55 2.56", "H 1.72 2.03 1.92", "C 0.81 -1.71 2.51", "H 1.70 -2.04 1.95", "H 0.10 -2.55 2.55", "H 1.14 -1.57 3.55", "C -2.00 0.03 2.53", "H -1.94 0.04 3.63", "H -2.57 0.93 2.27", "H -2.58 -0.87 2.29"], "nearest_atoms_of_the_slab": ["O 0.00 0.00 0.00", "O 2.89 2.79 -0.12", "O 2.89 -2.77 -0.12", "Sr -2.71 0.00 -0.27", "Sr 0.06 -2.77 -0.25", "Sr 0.06 2.77 -0.25", "O -2.69 2.79 -0.12", "O -2.69 -2.78 -0.12", "Sr 2.85 -0.01 -0.27", "O -5.47 0.00 -0.12"]}}, "orbital_levels_from_the_vacuum_eV": {"about": "A thin slab's edges differ from a thick crystal's, and may be those of either face. An empty level within 1.2 eV of the vacuum is left out.", "r²SCAN+rVV10": {"clean_slab_over_the_whole_zone": {"highest_filled": -4.12, "lowest_empty": -1.72}, "free_adsorbate": {"highest_filled": -6.41}, "clean_slab_on_the_mesh": {"highest_filled": -4.13, "lowest_empty": -1.39}, "with_the_adsorbate_on_the_mesh": {"highest_filled": -4.89, "lowest_empty": -2.16, "shares_of_those_on_the_adsorbate": [0.0, 0.0]}}, "HSE06": {"clean_slab_over_the_whole_zone": {"highest_filled": -4.76, "lowest_empty": -1.23}, "free_adsorbate": {"highest_filled": -7.02}, "with_the_adsorbate_on_the_mesh": {"highest_filled": -5.56, "lowest_empty": -1.69, "shares_of_those_on_the_adsorbate": [0.0, 0.0]}}}, "runs_below": "They are those on the slab with its adsorbate, and any that ran out of memory. The references' had like inputs, and are left out with their warnings. The first steps were stopped after six on purpose, which the DFT code can call a failure.", "run_times": ["relaxations with a learned potential, and not DFT (109 atoms): 25 s on one shared H100.", "search for poses with the learned potential PET-MAD-S 1.6.0 and D3 (109 atoms): 1,254 s on 16 vCPUs (AMD EPYC).", "r²SCAN+rVV10 first steps from several poses in the DFT code, 2 runs (109 atoms): 1,377 to 5,316 s each on 8 vCPUs (Intel Xeon).", "r²SCAN+rVV10 relaxation, 4 runs (109 atoms): 181 to 499 s each on 8 vCPUs (AMD EPYC, Intel Xeon).", "r²SCAN+rVV10 single point, 2 runs (109 atoms): 312 to 355 s each on 16 vCPUs (AMD EPYC).", "rev-vdW-DF2 and RPBE single points (109 atoms): 198 s on 8 vCPUs (Intel Xeon).", "run in the DFT code that needed more memory, 2 runs: 665 to 3,444 s each on 8 vCPUs (Intel Xeon).", "HSE06 single point (109 atoms): 1,104 s on 16 vCPUs (AMD EPYC).", "ωB97M-V single point (109 atoms): 2,895 s on 16 vCPUs (AMD EPYC)."]}